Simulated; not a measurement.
{"formula": "Hf2Pt9Ga", "space_group": "P4/mmm", "property": "electric field gradients and quadrupole couplings", "method": {"name": "r²SCAN", "program": "dft", "known_error": "These runs use's own PAW data, which differ from the ground state's."}, "notes": ["The gradients are for atoms at rest. Vzz is the tensor's principal value of largest size. A coupling is the size of eQVzz/h, for the isotope's tabulated quadrupole moment Q (Stone, IAEA, INDC(NDS)-0833, 2021). A site's number counts its element's sites in the structure's order.", "Spin–orbit coupling is left out, which can move the gradients at and beside Hf and Pt. In our tests it moved some heavy elements' by next to nothing, and Bi's in Bi₂Se₃ by over half."], "caution": "Some of these results are doubtful; see the notes after them.", "values": {"sites": {"Hf": {"Vzz_1e21_V_per_m2": null}, "Pt1": {"Vzz_1e21_V_per_m2": -14.0, "asymmetry": 0.0, "Vzz_axis": "along c"}, "Pt2": {"Vzz_1e21_V_per_m2": -7.77, "asymmetry": 0.0, "Vzz_axis": "at right angles to c"}, "Pt3": {"Vzz_1e21_V_per_m2": -8.69, "asymmetry": 0.0, "Vzz_axis": "along c"}, "Pt4": {"Vzz_1e21_V_per_m2": -12.1, "asymmetry": 0.07, "Vzz_axis": "at right angles to c"}, "Ga": {"Vzz_1e21_V_per_m2": 0.28, "asymmetry": 0.0, "isotope": "69Ga", "quadrupole_coupling_size_MHz": 1.17, "highest_NQR_line_MHz": 0.584}}}, "structure": {"cell": {"a": 3.982, "c": 11.891}, "sites": [["Hf", "2g", 0, 0, 0.3289], ["Pt", "1c", 0.5, 0.5, 0], ["Pt", "2e", 0, 0.5, 0.5], ["Pt", "2h", 0.5, 0.5, 0.3315], ["Pt", "4i", 0, 0.5, 0.1639], ["Ga", "1a", 0, 0, 0]], "relaxed_in": "r²SCAN", "starting_structure": "a calculated one from the Alexandria database"}, "ground_state": {"method": "r²SCAN", "program": "dft", "energy_above_hull_meV_per_atom": 0, "magnetic_order": "none"}, "notes_on_the_results": {"notes": ["In 10²¹ V/m², Vzz comes out as −0.12 (asymmetry 0.00) at Hf. That isn't given as a value, since it changes much with the k-points.", "By Löwdin's projections in the DFT code, Pt1's d orbitals hold 9.00 electrons, and dxy + dx²−y² − (dxz + dyz)/2 − dz² is +0.04, with z along the axis of Vzz; Pt3's d orbitals hold 8.96 electrons, and dxy + dx²−y² − (dxz + dyz)/2 − dz² is −0.01, with z along the axis of Vzz; Pt4's d orbitals hold 8.98 electrons, and dxy + dx²−y² − (dxz + dyz)/2 − dz² is +0.02, with z along the axis of Vzz. These counts move charge from anions to cations, so they compare only between sites with like neighbours, and to about 0.03 electron. A positive imbalance makes Vzz more positive, but uneven p orbitals, which aren't counted, often outweigh it.", "The gradient at Pt1, Pt2, Pt3 and Pt4 is what is left of large parts that cancel.", "At Ga, a coarser mesh of k-points may change the gradient by up to a quarter, or by 0.04 × 10²¹ V/m² where it is small.", "We haven't compared a gradient at Pt1, Pt2, Pt3 and Pt4 with measurement, so the known error doesn't cover it."]}, "run_times": {"this_property": ["r²SCAN single point with electric field gradients (12 atoms, 1,014 k-points): 77 s on 4 vCPUs (Intel Xeon).", "r²SCAN single point with electric field gradients on a coarser k-mesh as a check (12 atoms, 486 k-points): 59 s on 4 vCPUs (Intel Xeon).", "r²SCAN single point (12 atoms, 486 k-points): 42 s on 4 vCPUs (AMD EPYC).", "Together these used 12 vCPU-minutes."]}}